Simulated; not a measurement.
{"formula": "Ni9AlSn2", "space_group": "P4/mmm", "property": "magnetic ground state among collinear orders", "method": {"name": "r²SCAN", "program": "dft", "known_error": "On metals of V to Ni other than oxides and halides in our tests, it told rightly whether a magnet has a net moment or is an antiferromagnet in 82 of 96, made strong magnets' net moments 14% too large on average, and gave moments to 13 of 22 that have no magnetic order. Its competing phases and elements may have used any of our builds. Put on one zero, their energies agreed within 0.13 meV per atom in nine of ten, but about one magnetic run in fifty ended in another state."}, "notes": ["The moments are spins alone, and a site's is that within a sphere whose radius is about 0.4 of its atom's shortest bond.", "A label such as Ni1 counts that element's sites, in the structure's order.", "The values with spin–orbit coupling rest on a further run, with no atom moved and the spins started along c. All the others leave it out.", "Plain r²SCAN's moments in the antiferromagnetic metals that we tested were about right where the measured ones are large, but 1 to 2 μB too high where those are about 2 μB or less. Plain r²SCAN also gives moments, small or large, to many metals that have no magnetic order."], "caution": "Some of these results are doubtful; see the notes after them.", "values": {"magnetic_order": "antiferromagnetic", "kind_of_order_is_decided_in_this_method": false, "net_moment_μB_per_formula_unit": 0.0, "site_moments_μB": {"Ni1": [0.5, -0.5], "Ni3": [0.05, -0.05], "Ni4": [0.27, -0.27]}, "with_spin_orbit": {"sizes_of_spin_moments_μB": {"Ni": {"from": 0.0, "to": 0.48}}}, "without_it_on_the_same_k_points": {"sizes_of_spin_moments_μB": {"Ni": {"from": 0.0, "to": 0.49}}}, "list_of_orders": [{"order": "parallel spins", "energy_meV_per_magnetic_atom": 0}, {"order": "the ground state's order (spins opposed in none of the Ni1–Ni1 pairs at 3.65 Å and all of the Ni4–Ni4 pairs at 7.49 Å)", "energy_meV_per_magnetic_atom": 0.0}, {"order": "spins opposed in half of the Ni1–Ni1 pairs at 3.65 Å and none of the Ni4–Ni4 pairs at 7.49 Å (0.2 μB on only 1/5 of the Ni)", "energy_meV_per_magnetic_atom": 16.7}]}, "structure": {"cell": {"a": 3.648, "c": 10.846}, "sites": [["Ni", "1a", 0, 0, 0], ["Ni", "2e", 0, 0.5, 0.5], ["Ni", "2g", 0, 0, 0.3289], ["Ni", "4i", 0, 0.5, 0.1546], ["Al", "1c", 0.5, 0.5, 0], ["Sn", "2h", 0.5, 0.5, 0.3276]], "relaxed_in": "r²SCAN", "starting_structure": "a calculated one from the Alexandria database"}, "ground_state": {"method": "r²SCAN", "program": "dft", "energy_above_hull_meV_per_atom": 11}, "notes_on_the_results": {"notes": ["By their coarse meshes of k-points, the list's energies can be several meV off.", "The magnetic order is undecided, since the lowest states are too close to rank with confidence. One of them has a net moment of 1.3 μB per formula unit, and the values are for another. Spins are parallel out to 7.30 Å, and opposed in all of the Ni4–Ni4 pairs at 7.49 Å and in none of the Ni1–Ni4 pairs at 7.71 Å. The spins form (001) layers 1.7 to 7.5 Å apart, three up and three down. DFT often gives a metal weak moments that the real one lacks, so this one's may not be real.", "This is the lowest state found from 15 collinear starts. The list's distances and energies, per magnetic atom, are from rougher runs with fewer k-points, on the structure relaxed from parallel spins. With the full k-points, and relaxed only where that promised a gain, this state lies 0.5 meV per magnetic atom below parallel spins. Relaxing this order promised next to no gain, so its structure is the one to which the parallel start relaxed. The list leaves out the state without moments, which lies at +17.9. The atoms that count as magnetic here are 5/9 of the Ni."]}}